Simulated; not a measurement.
{"formula": "RbGdMnSe3", "space_group": "Cmcm", "property": "band gap", "method": {"name": "HSE06, without phonons or spin–orbit coupling", "program": "dft", "known_error": "In our tests on 44 magnetic insulators of 3d metals, HSE06 missed the measured gap, mostly an edge of absorption, by 0.7 eV on average, and was usually too wide."}, "notes": ["Whether the gap is direct is judged in the zone of the magnetic cell, which is twice as large as the crystal's primitive cell and folds its bands.", "Excitations within a partly filled d shell can absorb light far below this gap.", "HSE06 with spin–orbit coupling isn't set up here for magnets.", "The remaining notes are on the crystal's structure and ground state.", "r²SCAN+rVV10 can choose the wrong magnetic order, or give one to a crystal that really has none."], "caution": "The crystal's structure or ground state is in some doubt; see the notes after the results.", "values": {"band_gap_eV": 2.91, "gap_type": "indirect", "least_direct_gap_eV": 2.98, "band_gap_with_spin_orbit_eV": null}, "structure": {"cell": {"a": 4.195, "b": 14.967, "c": 11.08}, "sites": [["Rb", "4c", 0, 0.2581, 0.25], ["Gd", "4a", 0, 0, 0], ["Mn", "4c", 0, 0.539, 0.25], ["Se", "4c", 0, 0.9409, 0.25], ["Se", "8f", 0, 0.374, 0.5597]], "relaxed_in": "r²SCAN+rVV10", "starting_structure": "a calculated one from the Open Quantum Materials Database"}, "ground_state": {"method": "r²SCAN+rVV10", "program": "dft", "energy_above_hull_meV_per_atom": 0, "band_gap_eV": 2.01, "magnetic_order": "antiferromagnetic"}, "notes_on_the_results": {"notes": ["The remaining notes are on the crystal's structure and ground state.", "In its magnetic order, a distortion shifts atoms by up to 0.01 Å, which is averaged out in the structure that is given."]}, "run_times": {"this_property": ["HSE06 single point with band energies (24 atoms, 12 k-points, bands at 8 k-points, spin-polarised): 2.7 min on 32 vCPUs (Intel Xeon)."]}}